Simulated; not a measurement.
{"series": "Wet etching by water, with 1 further water molecule: M(OH)₂(H₂O)–PH₂", "what_changes": "the element M", "about": "These values are gathered from the members' own records, and the series may have further members that aren't given here. A pair of members is compared in the methods that have both. The methods disagree on it if two put it in opposite orders, each by more than any stated margin, and it's otherwise too close to tell if one is within that margin. Signs are counted likewise. A percentage is null where the mean size is within the margin. Agreement between methods doesn't show that they're right.", "quantities": [{"quantity": "the free-energy barrier at 25 °C, in kJ/mol, as the largest rise from the separate reactants, their complex or an intermediate", "methods_and_checks": ["Each cluster is a free molecule, whose name gives the bond that breaks after a dash, or as atoms 1 and 2 of its SMILES, and one step's rate isn't a film's etch rate. The functionals' values are def2-TZVPD single points by PySCF 2.15.1, in SMD water unless another continuum is named, on B3LYP-D4's structures, which a learned potential proposed, and with B3LYP-D4's vibrations. Any CCSD(T) is Psi4 1.11's DLPNO, with MP2's correction to the basis limit and ωB97M-V's solvation. The separate reactants are the cluster alone, and the etchant with its waters, each at 1 mol/L but for water, which is pure. Every method's barrier is along the path whose top is the lowest found by ωB97M-V, though it may start from a minimum beside that path, and every method's highest free energy is on that same path, which needn't be the lowest by the other methods. These calculations missed their check against measurements. ωB97M-V's barriers are 13 kJ/mol (17%) off on average for molecules in water, and order 49 of 53 clearly different pairs rightly, but its differences are about as far off as the measured ones are large. Against films' etch rates it's 27 kJ/mol (30%) off for Si, Ge and their compounds, and 44 (54%) too low for metals' oxides. It orders only 24 of 35 clear pairs of films rightly, and wrongly makes nitride faster than silica in dilute HF, and Ge slower than Si in H₂O₂.", "A metal starts with at most four neighbours here, fewer than it has in many solids, and so may react far more easily than its film. Its levels include its uptake of water, which is taken to be fast, so they aren't like for like with a nonmetal's. It can take up only the case's own few waters, which it shares with any second metal, so it may still have too few."], "members": [{"member": "Ga(OH)₂(H₂O)–PH₂", "note": "Hydrolysis.", "ωB97M-V": 75.2, "PBE0-D3(BJ)": 60.1, "r²SCAN-D4": 56.1, "LC-ωPBE-D3(BJ)": 60.7, "CCSD(T)": 81.2, "ωB97M-V in C-PCM": 77.3}, {"member": "In(OH)₂(H₂O)–PH₂", "note": "Hydrolysis.", "ωB97M-V": 98.9, "PBE0-D3(BJ)": 81.6, "r²SCAN-D4": 79.2, "LC-ωPBE-D3(BJ)": 82.4, "CCSD(T)": 103.9, "ωB97M-V in C-PCM": 98.9}], "agreement": {"margin": 4.0, "all methods": {"on_each_member's_sign": {"agree": 2, "disagree": 0}, "on_each_pair's_order": {"agree": 1, "disagree": 0}}, "PBE0-D3(BJ) against ωB97M-V": {"on_each_member's_sign": {"agree": 2, "disagree": 0}, "on_each_pair's_order": {"agree": 1, "disagree": 0}, "mean_difference": -16.2, "mean_absolute_difference_as_percent_of_the_mean_size": 18.6, "mean_absolute_difference_in_changes_between_members_as_percent_of_their_mean_size": 9.3}, "r²SCAN-D4 against ωB97M-V": {"on_each_member's_sign": {"agree": 2, "disagree": 0}, "on_each_pair's_order": {"agree": 1, "disagree": 0}, "mean_difference": -19.4, "mean_absolute_difference_as_percent_of_the_mean_size": 22.3, "mean_absolute_difference_in_changes_between_members_as_percent_of_their_mean_size": 2.5}, "LC-ωPBE-D3(BJ) against ωB97M-V": {"on_each_member's_sign": {"agree": 2, "disagree": 0}, "on_each_pair's_order": {"agree": 1, "disagree": 0}, "mean_difference": -15.5, "mean_absolute_difference_as_percent_of_the_mean_size": 17.8, "mean_absolute_difference_in_changes_between_members_as_percent_of_their_mean_size": 8.4}, "CCSD(T) against ωB97M-V": {"on_each_member's_sign": {"agree": 2, "disagree": 0}, "on_each_pair's_order": {"agree": 1, "disagree": 0}, "mean_difference": 5.5, "mean_absolute_difference_as_percent_of_the_mean_size": 6.3, "mean_absolute_difference_in_changes_between_members_as_percent_of_their_mean_size": 4.2}, "ωB97M-V in C-PCM against ωB97M-V": {"on_each_member's_sign": {"agree": 2, "disagree": 0}, "on_each_pair's_order": {"agree": 1, "disagree": 0}, "mean_difference": 1.05, "mean_absolute_difference_as_percent_of_the_mean_size": 1.2, "mean_absolute_difference_in_changes_between_members_as_percent_of_their_mean_size": 8.9}}}, {"quantity": "the path's highest free energy above the separate reactants at 25 °C, in kJ/mol", "methods_and_checks": ["Each cluster is a free molecule, whose name gives the bond that breaks after a dash, or as atoms 1 and 2 of its SMILES, and one step's rate isn't a film's etch rate. The functionals' values are def2-TZVPD single points by PySCF 2.15.1, in SMD water unless another continuum is named, on B3LYP-D4's structures, which a learned potential proposed, and with B3LYP-D4's vibrations. Any CCSD(T) is Psi4 1.11's DLPNO, with MP2's correction to the basis limit and ωB97M-V's solvation. The separate reactants are the cluster alone, and the etchant with its waters, each at 1 mol/L but for water, which is pure. Every method's barrier is along the path whose top is the lowest found by ωB97M-V, though it may start from a minimum beside that path, and every method's highest free energy is on that same path, which needn't be the lowest by the other methods. These calculations missed their check against measurements. ωB97M-V's barriers are 13 kJ/mol (17%) off on average for molecules in water, and order 49 of 53 clearly different pairs rightly, but its differences are about as far off as the measured ones are large. Against films' etch rates it's 27 kJ/mol (30%) off for Si, Ge and their compounds, and 44 (54%) too low for metals' oxides. It orders only 24 of 35 clear pairs of films rightly, and wrongly makes nitride faster than silica in dilute HF, and Ge slower than Si in H₂O₂.", "A metal starts with at most four neighbours here, fewer than it has in many solids, and so may react far more easily than its film. Its levels include its uptake of water, which is taken to be fast, so they aren't like for like with a nonmetal's. It can take up only the case's own few waters, which it shares with any second metal, so it may still have too few."], "members": [{"member": "Ga(OH)₂(H₂O)–PH₂", "ωB97M-V": 75.2, "PBE0-D3(BJ)": 54.8, "r²SCAN-D4": 48.6, "LC-ωPBE-D3(BJ)": 60.7, "CCSD(T)": 81.2, "ωB97M-V in C-PCM": 70.3}, {"member": "In(OH)₂(H₂O)–PH₂", "ωB97M-V": 98.9, "PBE0-D3(BJ)": 79.3, "r²SCAN-D4": 74.0, "LC-ωPBE-D3(BJ)": 82.4, "CCSD(T)": 103.9, "ωB97M-V in C-PCM": 93.5}], "agreement": {"margin": 4.0, "all methods": {"on_each_member's_sign": {"agree": 2, "disagree": 0}, "on_each_pair's_order": {"agree": 1, "disagree": 0}}, "PBE0-D3(BJ) against ωB97M-V": {"on_each_member's_sign": {"agree": 2, "disagree": 0}, "on_each_pair's_order": {"agree": 1, "disagree": 0}, "mean_difference": -20.0, "mean_absolute_difference_as_percent_of_the_mean_size": 23.0, "mean_absolute_difference_in_changes_between_members_as_percent_of_their_mean_size": 3.4}, "r²SCAN-D4 against ωB97M-V": {"on_each_member's_sign": {"agree": 2, "disagree": 0}, "on_each_pair's_order": {"agree": 1, "disagree": 0}, "mean_difference": -25.8, "mean_absolute_difference_as_percent_of_the_mean_size": 29.6, "mean_absolute_difference_in_changes_between_members_as_percent_of_their_mean_size": 7.2}, "LC-ωPBE-D3(BJ) against ωB97M-V": {"on_each_member's_sign": {"agree": 2, "disagree": 0}, "on_each_pair's_order": {"agree": 1, "disagree": 0}, "mean_difference": -15.5, "mean_absolute_difference_as_percent_of_the_mean_size": 17.8, "mean_absolute_difference_in_changes_between_members_as_percent_of_their_mean_size": 8.4}, "CCSD(T) against ωB97M-V": {"on_each_member's_sign": {"agree": 2, "disagree": 0}, "on_each_pair's_order": {"agree": 1, "disagree": 0}, "mean_difference": 5.5, "mean_absolute_difference_as_percent_of_the_mean_size": 6.3, "mean_absolute_difference_in_changes_between_members_as_percent_of_their_mean_size": 4.2}, "ωB97M-V in C-PCM against ωB97M-V": {"on_each_member's_sign": {"agree": 2, "disagree": 0}, "on_each_pair's_order": {"agree": 1, "disagree": 0}, "mean_difference": -5.15, "mean_absolute_difference_as_percent_of_the_mean_size": 5.9, "mean_absolute_difference_in_changes_between_members_as_percent_of_their_mean_size": 2.1}}}, {"quantity": "the free energy of the whole reaction with the neutral reagent, between separate molecules with no explicit water at 25 °C, in kJ/mol", "methods_and_checks": ["Each cluster is a free molecule, whose name gives the bond that breaks after a dash, or as atoms 1 and 2 of its SMILES, and one step's rate isn't a film's etch rate. The functionals' values are def2-TZVPD single points by PySCF 2.15.1, in SMD water unless another continuum is named, on B3LYP-D4's structures, which a learned potential proposed, and with B3LYP-D4's vibrations. Any CCSD(T) is Psi4 1.11's DLPNO, with MP2's correction to the basis limit and ωB97M-V's solvation. The separate reactants are the cluster alone, and the etchant with its waters, each at 1 mol/L but for water, which is pure.", "Against eight measured equilibria, ωB97M-V's net reactions are 28 kJ/mol (109%) too favourable for the four in which HF replaces a borate's OH, and 6 (47%) off on average for the rest."], "members": [{"member": "Ga(OH)₂(H₂O)–PH₂", "ωB97M-V": -19.5, "PBE0-D3(BJ)": -9.1, "r²SCAN-D4": -17.5, "LC-ωPBE-D3(BJ)": -17.4, "CCSD(T)": -17.9, "ωB97M-V in C-PCM": -21.0}, {"member": "In(OH)₂(H₂O)–PH₂", "ωB97M-V": 22.1, "PBE0-D3(BJ)": 33.1, "r²SCAN-D4": 24.9, "LC-ωPBE-D3(BJ)": 20.2, "CCSD(T)": 21.9, "ωB97M-V in C-PCM": 24.3}], "agreement": {"margin": 4.0, "all methods": {"on_each_member's_sign": {"agree": 2, "disagree": 0}, "on_each_pair's_order": {"agree": 1, "disagree": 0}}, "PBE0-D3(BJ) against ωB97M-V": {"on_each_member's_sign": {"agree": 2, "disagree": 0}, "on_each_pair's_order": {"agree": 1, "disagree": 0}, "mean_difference": 10.7, "mean_absolute_difference_as_percent_of_the_mean_size": 51.4, "mean_absolute_difference_in_changes_between_members_as_percent_of_their_mean_size": 1.4}, "r²SCAN-D4 against ωB97M-V": {"on_each_member's_sign": {"agree": 2, "disagree": 0}, "on_each_pair's_order": {"agree": 1, "disagree": 0}, "mean_difference": 2.4, "mean_absolute_difference_as_percent_of_the_mean_size": 11.5, "mean_absolute_difference_in_changes_between_members_as_percent_of_their_mean_size": 1.9}, "LC-ωPBE-D3(BJ) against ωB97M-V": {"on_each_member's_sign": {"agree": 2, "disagree": 0}, "on_each_pair's_order": {"agree": 1, "disagree": 0}, "mean_difference": 0.1, "mean_absolute_difference_as_percent_of_the_mean_size": 9.6, "mean_absolute_difference_in_changes_between_members_as_percent_of_their_mean_size": 9.6}, "CCSD(T) against ωB97M-V": {"on_each_member's_sign": {"agree": 2, "disagree": 0}, "on_each_pair's_order": {"agree": 1, "disagree": 0}, "mean_difference": 0.7, "mean_absolute_difference_as_percent_of_the_mean_size": 4.3, "mean_absolute_difference_in_changes_between_members_as_percent_of_their_mean_size": 4.3}, "ωB97M-V in C-PCM against ωB97M-V": {"on_each_member's_sign": {"agree": 2, "disagree": 0}, "on_each_pair's_order": {"agree": 1, "disagree": 0}, "mean_difference": 0.35, "mean_absolute_difference_as_percent_of_the_mean_size": 8.9, "mean_absolute_difference_in_changes_between_members_as_percent_of_their_mean_size": 8.9}}}]}